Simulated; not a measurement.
{"material": "CoAl on diamond(001)", "family": "contacts to diamond", "design": {"semiconductor": "diamond", "face": "(001)", "contact": "CoAl", "termination": null}, "name": "CoAl on diamond(001)", "semiconductor": "diamond", "semiconductor_face": "(001)", "contact": "CoAl", "contact_structure": "CsCl type", "contact_space_group": "Pm-3m", "spin": "none, so any magnetic order is left out", "terminating_element": null, "segregated_element": null, "method": "Periodic cells of alternating semiconductor and contact, each with two interfaces and its own orientation of the contact, which takes the strain. The learned potential PET-MAD chose each cell's endings and arrangement. Our DFT code then relaxed all but the semiconductor's middle in r²SCAN (PAW, 480 eV). A barrier joins r²SCAN's Fermi level to the bulk's HSE06 band edges through the electrostatic potential in that middle, with spin–orbit coupling in the valence edge. It and the interface energy are means of the cell's two interfaces. The interface energy is against the bulk semiconductor and the strained contact, whose strain energy is the learned potential's, at the chemical potentials given, which are in the middle of any range that is left free, and against the pure element for any added atoms. That with no reservoir has each cell at the potentials that favour it least, of those that the two crystals allow. A relaxation has settled once its forces are under 0.12 eV/Å and the next step promises under 0.03 eV, or once they are under 0.35 eV/Å and two steps have gained under 0.03 eV.", "check_against_measurements": {"summary": "This method failed its comparison with measurements on such contacts. Against published hole barriers of 38 contacts on bare or terminated diamond, it was 0.62 eV off (root mean square), and 0.31 eV too high on average. The difference between two contacts or terminations was 0.66 eV off, which ties with the 0.67 eV of predicting none. Compounds and interface energies are unchecked. That comparison came before terminated faces were made to keep their order, and a rerun of most of those cases was no better. The calculated gap is 5.30 eV, against a measured 5.47 (as quoted by Baumann and Nemanich, Journal of Applied Physics 83, 2072, 1998). So these values are this method's, and aren't known to be a real contact's.", "properties": {}}, "notes": ["with one cell, the barrier is that of the arrangement found, and another search could give a different one", "every interface is clean and at 0 K; the search lets the outer 3 to 4 Å of each crystal mix, which for a reactive metal can take up most or all of the contact, as that may be only 11 Å thick", "the search is short and can miss the lowest arrangement, and the barriers have no image lowering or band bending", "the k-mesh is shifted to leave out the zone's centre, so states at a band's very edge aren't sampled; a negative barrier means that the Fermi level lies in the band, and its size is rough", "VASP supplied the band edges' small steps from the k-mesh to the true extrema, and the spin–orbit shift"], "electron_barrier_eV": 4.14, "hole_barrier_eV": 1.15, "hse06_band_gap_eV": 5.3, "interface_energy_J_per_m2": 4.43, "interface_energy_with_no_reservoir_J_per_m2": 4.97, "values_are": "means over the cells", "cells_without_a_result": 0, "barrier_standard_error_eV": 0.14, "barrier_standard_error_is": "from the 0.14 eV by which such a contact's cells usually scatter", "chemical_potentials_against_the_elements_eV": {"C": 0.0, "Co": -0.54, "Al": -0.54}, "cells": [{"contact_face": "(100)", "contact_strains_percent": [-0.3, -0.3], "area_angstrom2": 31.7, "formula": "C103Al20Co16", "electron_barrier_eV": 4.14, "hole_barrier_eV": 1.15, "interface_energy_J_per_m2": 4.43, "k_mesh": [6, 6, 1], "largest_force_eV_per_angstrom": 0.273, "relaxation_settled": true, "thickest_mixed_layer_angstrom": 0.0, "contact_atoms": 36, "contact_atoms_over_3.6_angstrom_from_the_semiconductors": 28, "structure_from_the_learned_potential": {"lattice_angstrom": [[2.518, 5.035, 0.0], [-5.035, 2.518, 0.0], [-1.259, -0.008, 32.981]], "species": ["Al", "Al", "Al", "Al", "Co", "Co", "Co", "Co", "Al", "Al", "Al", "Al", "C", "C", "C", "C", "C", "C", "C", "C", "C", "C", "C", "C", "C", "C", "C", "C", "C", "C", "C", "C", "C", "C", "C", "C", "C", "C", "C", "C", "C", "C", "C", "C", "C", "C", "C", "C", "C", "C", "C", "C", "C", "C", "C", "C", "C", "C", "C", "C", "C", "C", "C", "C", "C", "C", "C", "C", "C", "C", "C", "C", "C", "C", "C", "C", "C", "C", "C", "C", "C", "C", "C", "C", "C", "C", "C", "C", "C", "C", "C", "C", "C", "C", "C", "C", "C", "C", "C", "C", "C", "C", "C", "C", "C", "C", "C", "C", "C", "C", "C", "C", "C", "C", "C", "Al", "Al", "Al", "Al", "Co", "Co", "Co", "Co", "Al", "Al", "Al", "Al", "Co", "Co", "Co", "Co", "Al", "Al", "Al", "Al", "Co", "Co", "Co", "Co"], "cartesian_positions_angstrom": [[-3.156, 1.887, -14.53], [0.64, 3.151, -14.53], [-1.886, 4.418, -14.523], [-0.63, 0.62, -14.523], [-3.775, 3.777, -13.146], [-1.258, 2.518, -13.139], [0.001, 5.037, -13.11], [-2.518, 6.295, -12.972], [0.546, 3.266, -11.656], [-3.064, 1.77, -11.656], [-2.051, 4.286, -11.603], [-0.465, 0.751, -11.602], [-2.518, 3.405, -9.733], [-0.006, 1.631, -9.724], [0.074, 3.304, -9.709], [-2.592, 1.727, -9.708], [-3.778, 3.774, -8.914], [-1.248, 3.684, -8.916], [-1.275, 1.341, -8.912], [-1.226, 6.372, -8.854], [1.218, 3.688, -8.838], [-1.25, 5.038, -8.088], [1.247, 5.022, -8.079], [-3.865, 2.535, -7.994], [-3.699, 5.006, -7.984], [-1.263, 2.516, -7.922], [-0.003, 5.044, -7.152], [-2.485, 5.017, -7.123], [2.485, 5.03, -7.12], [-2.536, 2.53, -7.086], [0.005, 2.507, -7.079], [-0.008, 6.297, -6.229], [-2.52, 6.282, -6.237], [0.0, 3.782, -6.235], [-2.514, 3.777, -6.205], [-0.007, 1.246, -6.221], [1.257, 3.783, -5.346], [-1.264, 6.29, -5.341], [-3.783, 3.778, -5.329], [-1.26, 1.264, -5.336], [-1.255, 3.775, -5.329], [-1.26, 2.517, -4.444], [1.257, 2.524, -4.448], [1.26, 5.04, -4.448], [-1.26, 5.035, -4.446], [-3.774, 2.513, -4.45], [0.0, 5.036, -3.561], [-2.518, 2.518, -3.561], [-2.518, 5.036, -3.561], [0.0, 0.0, -3.561], [0.0, 2.518, -3.561], [0.0, 6.294, -2.67], [-2.518, 3.777, -2.67], [-2.518, 6.294, -2.67], [0.0, 1.259, -2.67], [0.0, 3.777, -2.67], [1.259, 3.777, -1.78], [-1.259, 1.259, -1.78], [-1.259, 3.777, -1.78], [-1.259, 6.294, -1.78], [-3.777, 3.777, -1.78], [1.259, 5.036, -0.89], [-1.259, 2.518, -0.89], [-1.259, 5.036, -0.89], [-3.777, 2.518, -0.89], [1.259, 2.518, -0.89], [-2.518, 5.036, 0.0], [0.0, 0.0, 0.0], [0.0, 2.518, 0.0], [0.0, 5.036, 0.0], [-2.518, 2.518, 0.0], [-2.518, 6.294, 0.89], [0.0, 1.259, 0.89], [0.0, 3.777, 0.89], [-2.518, 1.259, 0.89], [-2.518, 3.777, 0.89], [-1.259, 3.777, 1.78], [-1.259, 6.294, 1.78], [-3.777, 3.777, 1.78], [1.259, 3.777, 1.78], [-1.259, 1.259, 1.78], [-1.259, 5.036, 2.67], [-3.777, 2.518, 2.67], [1.259, 2.518, 2.67], [1.259, 5.036, 2.67], [-1.259, 2.518, 2.67], [0.0, 2.518, 3.561], [0.0, 5.036, 3.561], [-2.518, 2.518, 3.561], [-2.518, 5.036, 3.561], [0.0, 0.0, 3.561], [-2.525, 3.781, 4.44], [0.006, 6.286, 4.44], [-0.003, 1.263, 4.456], [-2.514, 6.299, 4.46], [0.003, 3.774, 4.454], [-1.245, 6.302, 5.31], [-1.268, 3.766, 5.311], [-3.771, 3.806, 5.341], [-1.267, 1.217, 5.344], [1.26, 3.772, 5.37], [-1.253, 5.035, 6.152], [-3.759, 2.602, 6.219], [-1.275, 2.426, 6.209], [1.27, 5.014, 6.307], [1.251, 2.528, 6.307], [-2.437, 7.51, 7.076], [-0.081, 2.549, 7.066], [-0.086, 5.016, 7.142], [-2.512, 2.51, 7.134], [-2.428, 5.046, 7.135], [-2.052, 6.365, 7.938], [-0.474, 3.692, 7.935], [-0.372, 6.286, 7.965], [-2.154, 3.779, 7.955], [0.511, 5.824, 9.837], [-3.025, 4.238, 9.834], [-2.008, 6.836, 9.887], [-0.508, 3.228, 9.885], [0.002, 1.255, 11.209], [1.261, 3.771, 11.344], [-1.257, 5.03, 11.372], [-2.515, 2.513, 11.379], [0.642, 5.658, 12.756], [-3.156, 4.403, 12.756], [-0.625, 3.132, 12.763], [-1.89, 6.928, 12.763], [-2.516, 2.512, 14.201], [0.002, 1.253, 14.186], [-1.257, 5.03, 14.203], [1.261, 3.771, 14.198], [-3.144, 4.399, 15.607], [-0.63, 3.142, 15.607], [-1.885, 6.918, 15.607], [0.629, 5.661, 15.607], [-2.516, 2.512, 17.014], [0.002, 1.253, 17.011], [-1.257, 5.03, 17.02], [1.261, 3.771, 17.026]]}, "structure_relaxed_in_r2scan": {"lattice_angstrom": [[2.518, 5.035, 0.0], [-5.035, 2.518, 0.0], [-1.257, -0.001, 32.916]], "species": ["Al", "Al", "Al", "Al", "Co", "Co", "Co", "Co", "Al", "Al", "Al", "Al", "C", "C", "C", "C", "C", "C", "C", "C", "C", "C", "C", "C", "C", "C", "C", "C", "C", "C", "C", "C", "C", "C", "C", "C", "C", "C", "C", "C", "C", "C", "C", "C", "C", "C", "C", "C", "C", "C", "C", "C", "C", "C", "C", "C", "C", "C", "C", "C", "C", "C", "C", "C", "C", "C", "C", "C", "C", "C", "C", "C", "C", "C", "C", "C", "C", "C", "C", "C", "C", "C", "C", "C", "C", "C", "C", "C", "C", "C", "C", "C", "C", "C", "C", "C", "C", "C", "C", "C", "C", "C", "C", "C", "C", "C", "C", "C", "C", "C", "C", "C", "C", "C", "C", "Al", "Al", "Al", "Al", "Co", "Co", "Co", "Co", "Al", "Al", "Al", "Al", "Co", "Co", "Co", "Co", "Al", "Al", "Al", "Al", "Co", "Co", "Co", "Co"], "cartesian_positions_angstrom": [[-3.153, 1.888, -14.522], [0.634, 3.148, -14.522], [-1.89, 4.412, -14.513], [-0.629, 0.624, -14.513], [-3.777, 3.777, -13.135], [-1.259, 2.518, -13.135], [-0.001, 5.036, -13.094], [-2.519, 6.294, -12.98], [0.545, 3.228, -11.685], [-3.064, 1.808, -11.687], [-2.023, 4.298, -11.612], [-0.496, 0.737, -11.612], [-2.512, 3.438, -9.744], [-0.009, 1.594, -9.742], [0.063, 3.315, -9.72], [-2.58, 1.717, -9.724], [-3.776, 3.777, -8.919], [-1.253, 3.696, -8.922], [-1.27, 1.33, -8.923], [-1.175, 6.371, -8.841], [1.179, 3.698, -8.84], [-1.243, 5.037, -8.092], [1.239, 5.03, -8.086], [-3.851, 2.539, -7.996], [-3.701, 5.012, -7.995], [-1.263, 2.513, -7.939], [-0.005, 5.036, -7.15], [-2.484, 5.025, -7.125], [2.486, 5.034, -7.125], [-2.53, 2.53, -7.088], [0.009, 2.509, -7.093], [-0.011, 6.291, -6.238], [-2.519, 6.287, -6.238], [0.012, 3.782, -6.237], [-2.514, 3.781, -6.216], [-0.008, 1.251, -6.227], [1.262, 3.775, -5.342], [-1.263, 6.293, -5.346], [-3.782, 3.776, -5.332], [-1.265, 1.258, -5.344], [-1.252, 3.779, -5.342], [-1.259, 2.517, -4.453], [1.257, 2.518, -4.447], [1.258, 5.036, -4.454], [-1.258, 5.037, -4.451], [-3.773, 2.514, -4.45], [0.0, 5.036, -3.561], [-2.518, 2.518, -3.561], [-2.518, 5.036, -3.561], [0.0, 0.0, -3.561], [0.0, 2.518, -3.561], [0.0, 6.294, -2.67], [-2.518, 3.777, -2.67], [-2.518, 6.294, -2.67], [0.0, 1.259, -2.67], [0.0, 3.777, -2.67], [1.259, 3.777, -1.78], [-1.259, 1.259, -1.78], [-1.259, 3.777, -1.78], [-1.259, 6.294, -1.78], [-3.777, 3.777, -1.78], [1.259, 5.036, -0.89], [-1.259, 2.518, -0.89], [-1.259, 5.036, -0.89], [-3.777, 2.518, -0.89], [1.259, 2.518, -0.89], [-2.518, 5.036, 0.0], [0.0, 0.0, 0.0], [0.0, 2.518, 0.0], [0.0, 5.036, 0.0], [-2.518, 2.518, 0.0], [-2.518, 6.294, 0.89], [0.0, 1.259, 0.89], [0.0, 3.777, 0.89], [-2.518, 1.259, 0.89], [-2.518, 3.777, 0.89], [-1.259, 3.777, 1.78], [-1.259, 6.294, 1.78], [-3.777, 3.777, 1.78], [1.259, 3.777, 1.78], [-1.259, 1.259, 1.78], [-1.259, 5.036, 2.67], [-3.777, 2.518, 2.67], [1.259, 2.518, 2.67], [1.259, 5.036, 2.67], [-1.259, 2.518, 2.67], [0.0, 2.518, 3.561], [0.0, 5.036, 3.561], [-2.518, 2.518, 3.561], [-2.518, 5.036, 3.561], [0.0, 0.0, 3.561], [-2.522, 3.785, 4.442], [0.008, 6.287, 4.443], [0.002, 1.257, 4.456], [-2.522, 6.301, 4.458], [-0.001, 3.769, 4.456], [-1.246, 6.302, 5.31], [-1.271, 3.763, 5.312], [-3.77, 3.804, 5.343], [-1.26, 1.222, 5.342], [1.255, 3.775, 5.368], [-1.259, 5.033, 6.161], [-3.752, 2.591, 6.216], [-1.28, 2.437, 6.213], [1.265, 5.015, 6.31], [1.252, 2.532, 6.309], [-2.437, 7.474, 7.063], [-0.082, 2.594, 7.066], [-0.074, 5.028, 7.145], [-2.514, 2.519, 7.14], [-2.444, 5.046, 7.146], [-2.058, 6.359, 7.947], [-0.46, 3.714, 7.944], [-0.337, 6.29, 7.961], [-2.182, 3.785, 7.965], [0.522, 5.798, 9.831], [-3.039, 4.275, 9.833], [-1.971, 6.839, 9.908], [-0.544, 3.233, 9.907], [0.001, 1.259, 11.2], [1.26, 3.777, 11.318], [-1.258, 5.036, 11.357], [-2.516, 2.518, 11.354], [0.637, 5.665, 12.734], [-3.152, 4.406, 12.734], [-0.627, 3.142, 12.743], [-1.888, 6.929, 12.743], [-2.516, 2.518, 14.167], [0.001, 1.259, 14.147], [-1.258, 5.035, 14.169], [1.26, 3.776, 14.166], [-3.143, 4.403, 15.569], [-0.632, 3.147, 15.569], [-1.883, 6.923, 15.569], [0.628, 5.667, 15.569], [-2.516, 2.517, 16.974], [0.002, 1.258, 16.962], [-1.257, 5.035, 16.982], [1.26, 3.776, 16.988]]}}], "notes_on_the_results": {"notes": ["the search could add or remove atoms at the chemical potentials given, as if from a reservoir, and the interface energy includes what that gained; had the two crystals been their only source, with pure elements left over, the same cells would give 4.97 J/m², or less if those elements reacted in turn"]}, "run_times": ["structure search with the learned potential PET-MAD (139 atoms): 755 s on 16 vCPUs (AMD EPYC).", "r²SCAN relaxation in our DFT code (139 atoms): 96 s on 16 vCPUs (AMD EPYC).", "r²SCAN single point in our DFT code (139 atoms): 412 s on 16 vCPUs (AMD EPYC)."]}